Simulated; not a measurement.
{"formula": "Cu3Si", "space_group": "P6_3/mmc", "property": "optical response and colour of a metal", "method": {"name": "r²SCAN", "program": "dft", "known_error": "In our tests on 21 metals, its reflectance near 633 nm missed the measured one by 4 percentage points in the median, but by 19 to 28 in copper, TiN and AuAl₂, and in an earlier test by 38 in VN."}, "notes": ["The spectrum is that of independent particles, without local fields or spin–orbit coupling. The free electrons' damping isn't calculated, but taken as 0.1 eV. The transitions between bands are smeared by 0.1 eV, and their lifetimes, which would smooth peaks and dips, are left out.", "A reflectance is a flat surface's at normal incidence, and the colour is that of its mirror reflection in daylight. They and ε are means over polarisations. The film is free-standing and has that mean ε, and the sunlight is AM1.5G. The sphere is far smaller than the wavelength, and a value for a range is a mean over photon energy. The dip is the lowest clear local minimum from 390 to 750 nm, and its place is only rough.", "r²SCAN puts the filled d bands of Cu too high, so any transitions from them begin too low, in a true metal by some tenths of an eV.", "The lowest plasmon is taken as the first energy at which ε₁ rises through zero with an ε₂ under 2, or under 5 if that zero is sharp. The strongest peak of energy loss can lie far higher. Over 8 eV ε₁ often grazes zero, so the plasmon can be many eV wide, and another zero could have counted. Its energy hasn't been tested against measurement."], "caution": "The crystal's structure or ground state is in some doubt; see the notes after the results.", "values": {"unscreened_plasma_energy_of_free_electrons_eV": 6.7, "least_unscreened_plasma_energy_over_polarisations_eV": 5.94, "polarisation_of_plasmon_and_onset": "across c", "lowest_plasmon_eV": 16.57, "interband_onset_eV": null, "reflectance_percent": {"450 nm": 50, "550 nm": 31, "633 nm": 44, "650 nm": 47}, "permittivity_at_633_nm": {"ε1": 0.3, "ε2": 8.1}, "dip_in_reflectance": {"wavelength_nm": 550, "reflectance_percent": 30}, "interband_ε2": {"0.5 eV": 18, "0.75 eV": 7.2, "1 eV": 10, "1.25 eV": 8.2, "1.5 eV": 8.2, "2 eV": 7.3, "3 eV": 21, "5 eV": 5.6}, "colour_CIELAB": {"L*": 66, "a*": 13, "b*": -16, "C*": 20}, "sunlight_absorbed_by_an_opaque_piece_percent": 40, "daylight_through_a_10_nm_film_percent": 45, "width_of_hyperbolic_range_eV": 0.0, "absorption_of_a_small_sphere_in_water_um2_per_um3": {"400 to 700 nm": 15, "700 to 1350 nm": 8.2}, "mean_interband_ε2_from_800_to_2500_nm": 9.3}, "structure": {"cell": {"a": 3.996, "c": 7.207}, "sites": [["Cu", "2b", 0, 0, 0.25], ["Cu", "4f", "1/3", "2/3", 0.5806], ["Si", "2c", "1/3", "2/3", 0.25]], "relaxed_in": "r²SCAN", "starting_structure": "a calculated one from the Alexandria database"}, "ground_state": {"method": "r²SCAN", "program": "dft", "energy_above_hull_meV_per_atom": 56, "magnetic_order": "none"}, "notes_on_the_results": {"notes": ["The free electrons' plasma energy is 6.70 eV (7.1 across c and 5.9 along c). The plasmon is given for light polarised across c, where the crystal conducts best. That polarisation's ε₁ first rises through zero at 2.10 eV, but with an ε₂ of 6.2 that is too damped to count as a plasmon. The lowest zero that is sharp, or has little loss, is the plasmon at 16.57 eV.", "Up to 8 eV, the mean ε₂ of the transitions between bands has a local peak of 22 at 2.9 eV. For light polarised across c, the ε₂ of the transitions between bands is already over 1 at 0.3 eV, the lowest energy that is looked at, so no onset is given. A clear window, in which it stays under 1 just above the plasmon, is looked for only where the plasmon lies under 5 eV.", "At 633 nm, by axis, ε is −2.9 + 6.9i across c and 6.7 + 10i along c. Depending on the polarisation, it reflects 47% across c and 37% along c, a contrast of 11 points by the unrounded values.", "Between 0.5 and 5 eV, a small sphere of it in water absorbs with its most prominent peak at 2.00 eV, where its cross-section for each volume is 24 μm² per μm³ and ε is −2.1 + 6.7i for the polarisation that absorbs most. By 5 eV that cross-section has risen further, to 92. The sphere's plasmon needs ε₁ near −3.5 and a small ε₂.", "From 1.48 eV to 2.10 eV, ε₁ is negative for one polarisation and positive for another. But to count as hyperbolic it has to be larger in size than ε₂ in both, and no such range is 0.05 eV wide. Within that stretch it comes nearest at 1.87 eV, where ε is −4.6 + 7.5i across c and 6.2 + 10i along c.", "The remaining notes are on the crystal's structure and ground state.", "Another structure of this formula, one built by analogy in space group Pmmn, lies 44 meV per atom below the crystal."]}, "run_times": {"this_property": ["r²SCAN single point with independent-particle optics (8 atoms, 726 k-points, 33 empty bands): 26 min on 4 vCPUs (AMD EPYC)."]}}